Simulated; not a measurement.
{"formula": "SnW2O8", "space_group": "P2/c", "property": "Seebeck coefficient against doping and temperature", "of": {"carriers": "holes"}, "method": {"name": "Boltzmann equation at a constant relaxation time, on r²SCAN's bands with spin–orbit coupling", "program": "The DFT code and BoltzTraP2 26.3.1", "known_error": "In our only tests with gaps over 1 eV in r²SCAN, on three oxides and TiCoSb, whose gaps reach 2.2 eV, it fell short of all 14 measured coefficients, typically by a third. Our checks add no k-points between the lines that a note describes, so a value can occasionally be off by several times what they show, above all where many bands cross near an edge, as in a supercell."}, "notes": ["Each mass is that of one parabolic band with as many holes and the same conductivity or Seebeck coefficient.", "The values without an axis are for grains of all orientations side by side. In so low a symmetry the axes are the conductivity's principal ones, which are found anew at each doping and temperature.", "While one sign of carrier conducts, the coefficient depends on how the relaxation time changes with energy, and not on its length. The second set of values has scattering in proportion to the density of states, which in doped crystals missed measurements by more, nearly always falling short, and sometimes had the wrong sign.", "Doping only moves the Fermi level in the static crystal's bands, which is crude at 10²¹ per cm³. Phonon drag and polarons are left out, and whether the crystal can be so doped or so heated isn't calculated.", "The remaining notes are on the crystal's structure and ground state.", "In a wide-gap oxide of Ti, V, Nb, Ta, Mo or W, the gap in r²SCAN is typically 0 to 15% below the measured edge of absorption, by our tests."], "caution": "Some of these results are doubtful; see the notes after them.", "structure": {"cell": {"a": 4.945, "b": 5.819, "c": 10.592, "beta": 117.32}, "sites": [["Sn", "2e", 0, 0.1704, 0.25], ["W", "4g", 0.2228, 0.3216, 0.9844], ["O", "4g", 0.1675, 0.3926, 0.6118], ["O", "4g", 0.2199, 0.157, 0.129], ["O", "4g", 0.2574, 0.0999, 0.8769], ["O", "4g", 0.3194, 0.3963, 0.3948]], "relaxed_in": "r²SCAN", "starting_structure": "a calculated one from the Alexandria database"}, "values": {"net_doping_per_cm3": [1e+18, 1e+19, 1e+20, 1e+21], "seebeck_coefficient_microvolt_per_K": {"300 K": [793, 595, 397, 201], "600 K": [847, 648, 450, 251], "900 K": [877, 678, 480, 281]}, "seebeck_coefficient_with_scattering_by_density_of_states_microvolt_per_K": {"300 K": [756, 558, 360, 170], "600 K": [825, 627, 428, 232], "900 K": [864, 666, 468, 270]}, "seebeck_coefficient_by_axis_microvolt_per_K": {"best conducting": {"300 K": [783, 585, 386, 191], "600 K": [838, 640, 442, 243], "900 K": [873, 675, 477, 278]}, "second": {"300 K": [811, 612, 414, 214], "600 K": [851, 652, 454, 254], "900 K": [876, 678, 479, 280]}, "third": {"300 K": [791, 592, 395, 205], "600 K": [860, 661, 463, 265], "900 K": [885, 687, 488, 289]}}, "conductivity_over_relaxation_time_1e18_per_ohm_m_s": {"300 K": [0.0039, 0.039, 0.39, 3.9], "600 K": [0.0032, 0.032, 0.32, 3.1], "900 K": [0.0026, 0.026, 0.26, 2.5]}, "conductivity_over_relaxation_time_by_axis_1e18_per_ohm_m_s": {"best conducting": {"300 K": [0.0058, 0.058, 0.58, 5.6], "600 K": [0.0043, 0.043, 0.43, 4.1], "900 K": [0.0034, 0.034, 0.34, 3.3]}, "second": {"300 K": [0.0037, 0.037, 0.37, 3.8], "600 K": [0.0032, 0.032, 0.32, 3.2], "900 K": [0.0026, 0.026, 0.26, 2.6]}, "third": {"300 K": [0.0023, 0.023, 0.23, 2.2], "600 K": [0.002, 0.02, 0.2, 1.9], "900 K": [0.0017, 0.017, 0.17, 1.7]}}, "fermi_level_below_the_valence_band_top_eV": {"300 K": [-0.18, -0.12, -0.06, 0.01], "600 K": [-0.41, -0.29, -0.17, -0.04], "900 K": [-0.65, -0.47, -0.29, -0.11]}, "conductivity_mass_in_electron_masses": {"300 K": [7.2, 7.2, 7.2, 7.3], "600 K": [8.9, 8.9, 8.9, 9.2], "900 K": [11, 11, 11, 11]}, "seebeck_mass_in_electron_masses": {"300 K": [10, 10, 10, 9.7], "600 K": [7.7, 7.7, 7.7, 7.4], "900 K": [6.5, 6.5, 6.5, 6.3]}, "highest_power_factor_over_relaxation_time_1e10_W_per_m_K2_s": {"300 K": 16, "600 K": 19, "900 K": 20}, "doping_at_that_power_factor_per_cm3": {"300 K": 1e+21, "600 K": 1e+21, "900 K": 1e+21}, "seebeck_coefficient_at_that_power_factor_microvolt_per_K": {"300 K": 201, "600 K": 251, "900 K": 281}, "gap_of_these_bands_eV": 3.31}, "ground_state": {"method": "r²SCAN", "program": "dft", "energy_above_hull_meV_per_atom": 67, "magnetic_order": "none"}, "notes_on_the_results": {"notes": ["The holes are so heavy that they may hop rather than move in bands, which the calculation assumes.", "The bands have a gap of 3.31 eV, against a gap of 3.32 eV without spin–orbit coupling.", "Within 0.3 eV of their top, the valence bands have maxima at Γ (one valley), at the zone-boundary point k = (0.5, 0.5, 0) (one valley, 0.03 eV lower), at the zone-boundary point k = (0, 0, 0.5) (one valley, 0.04 eV lower), at Γ (one valley, 0.28 eV lower) and further off at other points. Here k is in the reciprocal axes of the conventional cell. Valleys with a barrier of under 15 meV between them count as one. Where two bands cross, the interpolation can make the crossing look like a valley.", "The sums count the calculated bands' states within 1.2 eV of the band edges, with BoltzTraP2's limit on the Fermi function's argument (fd._FD_XMAX) set to 60. For the second set, our script finds the mean squared velocity at each energy in bins of 0.005 meV, on up to eight randomly shifted k-meshes.", "BoltzTraP2 interpolated the bands from 471 k-points that symmetry leaves distinct, and misses further points near the edges by about 1 meV. The crystal's lattice planes lie up to 9.4 Å apart, so each k-point near a band edge was put on a line of 12 across the zone, at right angles to those planes. As a check, the sums were repeated with lines of half as many, and with a Fourier series that is smoother from one line to the next, each time with other random shifts. That changes the given tables of Seebeck coefficients and conductivities by 2% or less, with a coefficient's size taken as at least 86 μV/K and at most 500.", "The highest power factor is sought among the dopings of 10¹⁷ to 10²¹ per cm³ that give the coefficient the carriers' own sign, and leave the Fermi level within 0.5 eV of the gap. At 300, 600 and 900 K it is still rising at one of those limits."]}, "run_times": {"this_property": ["r²SCAN+SOC single point with band energies, 2 runs (22 atoms, 36 k-points): 29 s (bands at 48 k-points) and 78 s (bands at 157 k-points) on 16 vCPUs (AMD EPYC).", "r²SCAN+SOC single point with band energies, 2 runs (22 atoms, 36 k-points, bands at 156 k-points): 2.2 to 4.3 min each on 16 vCPUs (Intel Xeon).", "BoltzTraP2, band interpolation and Boltzmann transport, 3 runs (22 atoms, 21 bands): from 19 s (240 irreducible k-points) to 21 s (471 irreducible k-points) on 4 vCPUs (Intel Xeon), summing to 60 s.", "BoltzTraP2, band interpolation and search for valleys (22 atoms, 21 bands, 165 irreducible k-points): 2 s on 4 vCPUs (AMD EPYC).", "Together these used 2.3 vCPU-hours."]}}